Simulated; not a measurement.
{"formula": "V6MnAl", "space_group": "Amm2", "property": "electric field gradients and quadrupole couplings", "method": {"name": "r²SCAN", "program": "dft", "known_error": "In our tests on 74 crystals, none a known magnet or with a U, 83 quadrupole couplings lay typically 10% from the measured ones, but small ones can be far off, and in four salts with nearly degenerate d orbitals Fe's Mössbauer splittings were mostly 1.6 to 3 times too large."}, "notes": ["The gradients are for atoms at rest. Vzz is the tensor's principal value of largest size. A coupling is the size of eQVzz/h, for the isotope's tabulated quadrupole moment Q (Stone, IAEA, INDC(NDS)-0833, 2021). A site's number counts its element's sites in the structure's order.", "The gradients are those of the magnetic state, whose order, uneven filling of the orbitals or slight distortion can give a site a gradient or an asymmetry that the structure's symmetry forbids. Where it makes a site's atoms differ, the largest is given. An NQR line leaves out the hyperfine field of that order, which would split it.", "The remaining notes are on the crystal's structure and ground state.", "r²SCAN can give a metal moments that are too large, or that the real one lacks, and can choose the wrong order."], "caution": "Some of these results are doubtful; see the notes after them.", "values": {"sites": {"V1": {"Vzz_1e21_V_per_m2": -0.76, "asymmetry": 0.46, "isotope": "51V", "quadrupole_coupling_size_MHz": 0.961, "highest_NQR_line_MHz": 0.201}, "V2": {"Vzz_1e21_V_per_m2": 2.17, "asymmetry": 0.26, "isotope": "51V", "quadrupole_coupling_size_MHz": 2.73, "highest_NQR_line_MHz": 0.581}, "V3": {"Vzz_1e21_V_per_m2": -1.58, "asymmetry": 0.69, "isotope": "51V", "quadrupole_coupling_size_MHz": 1.99, "highest_NQR_line_MHz": 0.405}, "V4": {"Vzz_1e21_V_per_m2": 1.72, "asymmetry": 0.65, "isotope": "51V", "quadrupole_coupling_size_MHz": 2.16, "highest_NQR_line_MHz": 0.443}, "Mn": {"Vzz_1e21_V_per_m2": -1.78, "asymmetry": 0.38, "isotope": "55Mn", "quadrupole_coupling_size_MHz": 14.2, "highest_NQR_line_MHz": 4.14}, "Al": {"Vzz_1e21_V_per_m2": 0.45, "asymmetry": 0.04, "Vzz_axis": "along a", "isotope": "27Al", "quadrupole_coupling_size_MHz": 1.58, "highest_NQR_line_MHz": 0.475}}}, "structure": {"cell": {"a": 4.155, "b": 5.974, "c": 8.516}, "sites": [["V", "2a", 0, 0, 0], ["V", "2b", 0.5, 0, 0.259], ["V", "4d", 0, 0.2322, 0.2576], ["V", "4e", 0.5, 0.247, 0.5084], ["Mn", "2a", 0, 0, 0.5172], ["Al", "2b", 0.5, 0, 0.7609]], "relaxed_in": "r²SCAN", "starting_structure": "a calculated one from the Alexandria database"}, "ground_state": {"method": "r²SCAN", "program": "dft", "energy_above_hull_meV_per_atom": 95, "magnetic_order": "ferrimagnetic"}, "notes_on_the_results": {"notes": ["By Löwdin's projections, Al's p orbital along the axis of Vzz holds 0.95 electrons, and the two across it 0.97 each on average. These counts move charge from anions to cations, so they compare only between sites with like neighbours, and to about 0.03 electron. In our tests an imbalance of under 0.2 electron followed the gradient poorly.", "At V1, V2, V3, V4 and Mn, a coarser mesh of k-points may change the gradient by up to a quarter, or by 0.04 × 10²¹ V/m² where it is small."]}, "run_times": {"this_property": ["r²SCAN single point with electric field gradients, 2 runs (8 atoms, spin-polarised): 2.2 min (1,872 k-points) and 6.7 min (3,920 k-points) on 16 vCPUs.", "r²SCAN single point (8 atoms, 864 k-points, spin-polarised): 87 s on 16 vCPUs (AMD EPYC).", "Together these used 2.7 vCPU-hours."]}}